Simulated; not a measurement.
{"property": "capture of carriers at a defect's level", "host": "Hf₀.₅Zr₀.₅O₂ in hafnia's polar orthorhombic form, with Hf and Zr in alternate (001) planes", "formula": "HfZrO4", "space_group": "Pc", "defect": "F on a site of O next to a vacancy of O", "symbol": "F_O–v_O", "level": "(+2/+1)", "lies_on": "site 2 of O's 4 kinds (2 Hf and 1 Zr at a mean 2.11 Å in the crystal) and site 4 of O's 4 kinds (2 Hf and 2 Zr at a mean 2.19 Å in the crystal)", "series": ["Capture at the levels of F_O–v_O in Hf₀.₅Zr₀.₅O₂ in hafnia's polar orthorhombic form, with Hf and Zr in alternate (001) planes", "Capture at the (+2/+1) level of F_O in Hf₀.₅Zr₀.₅O₂ in hafnia's polar orthorhombic form, with Hf and Zr in alternate (001) planes, alone and with a neighbouring defect", "Capture at the (+2/+1) level of v_O in Hf₀.₅Zr₀.₅O₂ in hafnia's polar orthorhombic form, with Hf and Zr in alternate (001) planes, alone and with a neighbouring defect"], "method": "Every value is calculated by DFT, and not measured, in our plane-wave PAW DFT code. Each is under its method's name: the screened hybrid HSE06; DD-r²SCAN, which is r²SCAN with a share of 1/ε∞ = 0.205 of unscreened exact exchange; the middle-range hybrid HISS; or plain r²SCAN, whose gap is too narrow. The cell has 144 sites, on r²SCAN's lattice, with one mean-value k-point and smooth cutoffs centred on 510 eV (HSE06 and HISS) and 570 eV (DD-r²SCAN and r²SCAN). Each charge's start came from a search of many sites, shapes and spins in r²SCAN and HSE06, on an earlier build. HSE06 relaxed those starts. To find two states that a downhill path joins, one charge's structure is then given the other charge and relaxed. Each method relaxed both states at those spins, and followed each along the line through the minima, with closed shells kept unpolarised. Lower electronic states were searched for at both minima's structures, and not at the other points. The points take a looser SCF tolerance than the default, which moved a test's energy by under 0.2 meV. Where the carrier leaves its orbital on the defect, the difference of the two curves is extended as a straight line. Levels have Kumagai and Oba's correction (Phys. Rev. B 89, 195205), and count from that method's own band edges. The ions beyond the cell are added, as a second vibration that a point charge displaces, to the relaxation energies, Huang–Rhys factors, light, barriers and cross-sections. Cross-sections follow Alkauskas, Yan and Van de Walle (Phys. Rev. B 90, 075202), on each method's anharmonic curves. All take HSE06's electron–phonon coupling with the bands within 26 meV of the edge, uncorrected for the cell's charge, and a point charge's Sommerfeld factor at HSE06's harmonic mean mass. That analysis is by our own code. There is no spin–orbit coupling, dispersion term, vibrational entropy or narrowing of the gap by vibrations.", "lab_check": {"result": "This kind missed most of the marks that were set before it was compared with measurements. Only its levels passed. The figures are HSE06's, mostly for Si, Ge and GaN, and no gate oxide or silicon nitride was checked.", "levels": "Passed in HSE06 and DD-r²SCAN, and missed in the other two. 55 of 57 were found, and missed by 0.13 eV on average (10% of the gap), and by up to 0.67. DD-r²SCAN's missed by 0.13, HISS's by 0.18 and r²SCAN's by 0.28. Differences within a host missed by 0.14 eV, which is 90% of their mean size, though those over 0.2 eV had the right sign in 93% of pairs. The only three in oxides (Ga₂O₃ and ZnO) were all about 0.4 eV too shallow (34 to 71% of their depth). HSE06's gaps of GaN and AlN are 8% too narrow, and the other hybrids' 5 to 16% too wide. Oxides' gaps may be further off.", "relaxation_energies": "Missed. 20 were too large by 0.17 eV on average (53% of the measured mean), as an offset and not a factor, and the other hybrids' were larger still. In GaN about 0.07 eV of that comes from how the measured ones are defined. Changes within a host were good to 28%, and those over 0.1 eV had the right sign in 96% of pairs. Ten phonon energies were 37% too low, largely as they leave out the ions beyond the cell.", "light": "Missed. All 16 energies were too low, by 0.45 eV on average (17%; DD-r²SCAN's missed by 12% and HISS's by 11%) and by up to 1.3 in ZnO, though changes over 0.2 eV within a host all had the right sign. Ten widths in GaN were within 11% on average, but their order was unreliable.", "cross_sections": "Missed badly. 30 of 44 got a value. The 16 that release under three times their relaxation energy were off by a median factor of 10, and by up to 10⁵. The other 14 were off by a median factor of about 6,000, and by up to 10¹⁰ or more, nearly all too low, as were all 7 at attractive centres.", "barriers": "Missed. The cross-sections' own had a value for only 11, which missed by 0.02 eV on average, or as much as their size. Of the 16 classical barriers on the curves, 8 were under 0.1 eV, and the rest were 0.12 to 2.3 eV. So a high barrier or a small cross-section here doesn't show that the real capture is slow."}, "known_error": "A random sample, of 69 levels of 25 defects, was repeated in HSE06 in a cell about twice as large, at one k-point. In gaps over 2 eV the levels moved by 0.3% of the gap on average, the relaxation energies by 1.5% of their mean and the barriers by 5% of theirs. In narrower gaps those were 1.3%, 7% and 27%, the last mostly in a few cases. Cross-sections typically moved under twofold, but at worst by over 10⁵ (in Ge). By the later, fuller set of those repeats, about one in nine distances between the minima, and one in seven Huang–Rhys factors, moved by 10% or more. Searching 26 crossings in all coordinates changed their barriers by about 20% of their mean, and lowered 5 by over 0.1 eV. In a small cell, VASP's HSE06 repeated 172 sums of the two relaxation energies to 0.3% of their mean in the wider gaps, and to 0.5% in the narrower. In one more it ended in another electronic state, and was 55% higher. A barrier that rests on an extended curve is rough. Searching 61 defects again, with three times the random moves, found a lower state at 7 of their 183 stable charges (4%).", "definitions": "Q is the mass-weighted distance along the straight line from the higher charge's minimum (x = 0) to the lower's (x = 1). A charge's relaxation energy is its energy at the other's structure above its own minimum. Its phonon energy is from the cell's curvature along Q about that minimum, and its Huang–Rhys factor counts the phonons in its relaxation. A barrier on the curves is the least classical energy at which the two states meet, with the carrier at its band's edge. Tunnelling or a crossing off the line can make a real activation energy far lower, and a repulsive centre's field adds to it. Marcus's is (released − λ)²/4λ, for the mean relaxation energy λ, where the two are within twofold. A capture is inverted if it releases more than the final charge's relaxation energy. Light's energies are vertical ones, between the level and that band's edge. They're given where they lie in the gap and both charges keep the carrier on the defect, and don't show that it glows. A width is at half height, for a Gaussian. It takes one vibration along the line for all those in the cell, and so is narrower than they would give wherever soft and stiff ones both take part. A cross-section is for direct capture by many phonons alone, into one final structure, and is the coefficient over √(3kT/m), with the density-of-states mass. It leaves out capture through excited or hydrogen-like states, other vibrations, Auger capture and light, so a real one can be far larger. The carrier is taken to be in its band, though many oxides trap holes by themselves. A host's atom between the sites, with an empty site beside it, has sometimes just swung aside by about 1 Å, with its bonds whole. A small v is a vacancy.", "notes_with_values_in_HSE06_unless_they_name_another_method": ["In this host HSE06 traps a hole with no defect, about 0.35 eV from its band's edge. So a defect binds one only by as much as its level is deeper than that.", "Some of these results are doubtful; see the notes after them."], "band_gap_eV": {"HSE06": 5.62, "DD-r²SCAN": 6.33, "HISS": 6.49, "r²SCAN": 4.47}, "level_above_valence_band_eV": {"HSE06": 3.66, "DD-r²SCAN": 4.08, "HISS": 4.31, "r²SCAN": 2.9}, "distance_between_the_minima_u½Å": {"HSE06": 2.75, "DD-r²SCAN": 2.73, "HISS": 2.75, "r²SCAN": 2.68}, "longest_move_of_an_atom_Å": {"HSE06": 0.11, "DD-r²SCAN": 0.11, "HISS": 0.11, "r²SCAN": 0.11}, "part_of_each_relaxation_energy_from_ions_beyond_the_cell_eV": 0.29, "states": [{"charge": 2, "net_spin_μB": 1, "structure_in_HSE06": "One F lies on a 3-fold site of O, with 2 Hf at 2.14 to 2.30 Å, 1 Zr at 2.28 Å and 5 O at 2.48 to 2.72 Å. A 4-fold site of O is empty, 3.36 Å from the F.", "relaxation_energy_eV": {"HSE06": 0.99, "DD-r²SCAN": 1.01, "HISS": 1.06, "r²SCAN": 0.92}, "phonon_energy_meV": {"HSE06": 28, "DD-r²SCAN": 28, "HISS": 29, "r²SCAN": 27}, "Huang_Rhys_factor": {"HSE06": 29.0, "DD-r²SCAN": 29.0, "HISS": 30.0, "r²SCAN": 27.0}}, {"charge": 1, "net_spin_μB": 0, "structure_in_HSE06": "One F lies on a 3-fold site of O, with 2 Hf at 2.16 to 2.30 Å, 1 Zr at 2.30 Å and 5 O at 2.49 to 2.71 Å. A 4-fold site of O is empty, 3.34 Å from the F.", "relaxation_energy_eV": {"HSE06": 0.97, "DD-r²SCAN": 0.99, "HISS": 1.04, "r²SCAN": 0.89}, "phonon_energy_meV": {"HSE06": 28, "DD-r²SCAN": 29, "HISS": 30, "r²SCAN": 27}, "Huang_Rhys_factor": {"HSE06": 27.0, "DD-r²SCAN": 28.0, "HISS": 29.0, "r²SCAN": 25.0}}], "electron_capture": {"reaction": "F_O–v_O(+2) + e⁻ → F_O–v_O(+1)", "centre": "attractive", "energy_released_eV": {"HSE06": 1.96, "DD-r²SCAN": 2.25, "HISS": 2.18, "r²SCAN": 1.57}, "Marcus's_barrier_eV": {"HSE06": 0.25, "DD-r²SCAN": 0.39, "HISS": 0.31, "r²SCAN": 0.12}, "emitted_light_eV": {"HSE06": 1.0, "DD-r²SCAN": 1.26, "HISS": 1.15, "r²SCAN": 0.68}, "its_width_at_0_K_eV": {"HSE06": 0.47, "DD-r²SCAN": 0.48, "HISS": 0.49, "r²SCAN": 0.46}, "absorbed_light_that_frees_the_carrier_eV": {"HSE06": 2.96, "DD-r²SCAN": 3.26, "HISS": 3.25, "r²SCAN": 2.48}, "doubts_on_the_cross_section": "An attractive centre often captures much faster through its hydrogen-like states.", "direct_multiphonon_cross_section_at_300_K_cm²": {"HSE06": 1.4e-16, "DD-r²SCAN": 4.2e-18, "HISS": 3.1e-17, "r²SCAN": 3.2e-15}, "its_range_among_the_hybrids_in_decades": 1.5, "in_HSE06": {"coupling_eV_per_u½Å": 0.016, "coupling_taken_at": "F_O–v_O(+1)", "Sommerfeld_factor_at_300_K": 18.0, "coefficient_at_300_K_cm³_per_s": 1.2e-09, "cross_section_cm²": {"150 K": 7e-17, "450 K": 3.2e-16}, "its_activation_energy_near_300_K_eV": 0.05}}, "hole_capture": {"reaction": "F_O–v_O(+1) + h⁺ → F_O–v_O(+2)", "centre": "repulsive", "energy_released_eV": {"HSE06": 3.66, "DD-r²SCAN": 4.08, "HISS": 4.31, "r²SCAN": 2.9}, "barrier_on_the_curves_eV": {"DD-r²SCAN": "over 2.5", "HISS": "over 2.5"}, "Marcus's_barrier_eV": {"HSE06": 1.83, "DD-r²SCAN": 2.39, "HISS": "over 2.5", "r²SCAN": 1.11}, "emitted_light_eV": {"HSE06": 2.66, "DD-r²SCAN": 3.08, "HISS": 3.25, "r²SCAN": 1.98}, "its_width_at_0_K_eV": {"HSE06": 0.49, "DD-r²SCAN": 0.5, "HISS": 0.51, "r²SCAN": 0.48}, "absorbed_light_that_frees_the_carrier_eV": {"HSE06": 4.62, "DD-r²SCAN": 5.07, "HISS": 5.35, "r²SCAN": 3.79}, "doubts_on_the_cross_section": "In HSE06 the capture releases over three times its relaxation energy, where one vibration gives far too little, and other routes usually take over.", "direct_multiphonon_cross_section_at_300_K_cm²": {"HSE06": "under 1e-24", "DD-r²SCAN": "under 1e-24", "HISS": "under 1e-24", "r²SCAN": "under 1e-24"}, "in_HSE06": {"coupling_eV_per_u½Å": 0.0094, "coupling_taken_at": "F_O–v_O(+2)", "Sommerfeld_factor_at_300_K": 0.016}}, "agreement_between_methods": {"the_level_lies": {"in the gap's upper half": "HSE06, DD-r²SCAN, HISS and r²SCAN"}, "the_lower_barrier_on_the_curves_is": {"the electron's": "HSE06, DD-r²SCAN, HISS and r²SCAN"}, "the_electron's_capture_is": {"inverted": "HSE06, DD-r²SCAN, HISS and r²SCAN"}, "the_hole's_capture_is": {"inverted": "HSE06, DD-r²SCAN, HISS and r²SCAN"}, "range_of_λ_among_the_hybrids_as_percent_of_its_mean": 7}, "atoms_in_HSE06": {"orbital_that_takes_the_carrier": "By Löwdin's projections at x = 0.5 and one k-point, which can make like atoms differ, it has 30% on Zr1 (mostly d), 21% on Hf1 (mostly d), 15% on Hf2 (mostly d) and 12% on Zr3 (mostly d), and 2% on the half of the atoms that is furthest from the defect.", "bonds_and_near_distances_that_change_most_Å_from_+2_to_+1": ["Hf1–Zr1 3.511 → 3.340", "Hf1–Hf2 3.612 → 3.444", "Zr3–Hf1 4.087 → 3.921", "Hf1–O6 2.060 → 2.156", "O4–Zr4 2.457 → 2.367", "Zr1–O8 2.106 → 2.184", "Zr3–O10 2.059 → 2.126", "O9–Hf2 1.997 → 2.053", "O2–Hf4 2.349 → 2.299"], "shortest_distances_between_a_vacancy's_neighbours_Å": ["Hf–Zr 3.51 → 3.34 (3.48 in the perfect crystal)", "Zr–Hf 3.54 → 3.39 (3.42 in the perfect crystal)", "Hf–Hf 3.61 → 3.44 (3.53 in the perfect crystal)", "Zr–Hf 3.67 → 3.51 (3.48 in the perfect crystal)", "Zr–Zr 3.76 → 3.60 (3.54 in the perfect crystal)", "Zr–Hf 4.09 → 3.92 (3.91 in the perfect crystal)"], "columns": "atom | place at x = 0, in Å from the defect's middle | move to x = 1, in Å | moments at x = 0 and 1, in μB | Bader charges likewise", "nearest_atoms": ["F1 | 0.27 1.33 -0.99 | -0.01 -0.01 0.02 | 0.00 0.00 | -0.82 -0.83", "Hf1 | 1.23 -0.43 -0.24 | -0.08 -0.06 0.04 | 0.20 0.00 | 2.61 2.46", "Zr1 | 0.85 -2.79 2.33 | -0.05 0.07 -0.07 | 0.29 0.00 | 2.43 2.13", "Zr2 | 0.83 2.42 -2.91 | -0.01 0.00 0.00 | 0.00 0.00 | 2.75 2.74", "Hf2 | -1.54 -2.75 -0.27 | 0.05 0.06 0.03 | 0.14 0.00 | 2.70 2.61", "Hf3 | -1.61 2.42 -0.24 | 0.00 0.00 0.01 | 0.00 0.00 | 2.79 2.79", "O1 | -0.43 -1.26 -1.34 | 0.00 0.00 -0.08 | 0.03 0.00 | -1.42 -1.41", "Zr3 | -1.91 -0.23 2.37 | 0.05 -0.07 -0.07 | 0.09 0.00 | 2.70 2.62", "O2 | -0.48 -1.36 3.42 | 0.01 0.01 0.06 | 0.03 0.00 | -1.42 -1.41", "O3 | -0.96 -3.63 1.54 | -0.03 -0.04 0.01 | 0.03 0.00 | -1.40 -1.38", "O4 | -2.73 -1.59 1.00 | -0.08 -0.05 0.00 | 0.01 0.00 | -1.40 -1.40", "O5 | -0.48 3.63 -1.54 | 0.00 -0.01 0.00 | 0.00 0.00 | -1.39 -1.39", "O6 | 2.81 0.66 -0.99 | 0.01 -0.01 0.01 | 0.01 0.00 | -1.36 -1.37", "O7 | 2.34 -1.73 1.00 | 0.03 0.01 0.01 | 0.03 0.00 | -1.41 -1.39", "O8 | 0.20 -3.72 4.11 | -0.01 0.00 -0.01 | 0.01 0.00 | -1.37 -1.38", "Hf4 | 1.12 -0.33 4.80 | 0.00 -0.01 0.00 | 0.00 0.00 | 2.79 2.79", "O9 | -2.41 -4.38 -1.02 | 0.02 0.00 0.03 | 0.01 0.00 | -1.36 -1.37", "O10 | -2.46 0.70 4.11 | 0.03 -0.02 -0.02 | 0.00 0.00 | -1.37 -1.38", "Zr4 | -4.48 -2.72 2.30 | 0.00 0.01 -0.01 | 0.00 0.00 | 2.75 2.74"]}, "curves_in_HSE06": {"columns": "x | Q in u½Å | the cell's energy in eV above its own minimum, of F_O–v_O(+2) | of F_O–v_O(+1). Brackets mark a point that the curve leaves out, as one charge's electrons are changing their state there or before it, and a dash one that wasn't obtained.", "points": ["-2.02 | -5.56 | 2.504 | –", "-1.45 | -4.00 | 1.386 | (3.278)", "-0.94 | -2.59 | 0.593 | 2.300", "-0.45 | -1.23 | 0.137 | 1.368", "0.00 | 0.00 | 0.000 | 0.679", "0.25 | 0.69 | 0.043 | 0.389", "0.50 | 1.38 | 0.175 | 0.176", "0.75 | 2.06 | 0.395 | 0.045", "1.00 | 2.75 | 0.706 | 0.000", "1.44 | 3.97 | 1.486 | 0.147", "1.89 | 5.21 | 2.578 | 0.609", "2.34 | 6.45 | 3.980 | 1.408", "2.81 | 7.73 | 5.749 | 2.609"]}, "host_crystal": {"primitive_cell_Å": ["0.0000 5.0511 0.0000", "-0.0077 0.0000 5.0781", "5.2654 0.0000 -0.0080"], "supercell_matrix": [[-2, 1, -1], [1, -2, -1], [-1, -2, 1]], "nearest_image_Å": 12.5, "means_over_directions_in_r²SCAN": {"optical_permittivity": 4.88, "static_permittivity": 23.6, "mean_longitudinal_optical_phonon_meV": 83}, "masses_of_one_band_and_valley_in_HSE06": {"electron": {"density_of_states": 1.8, "harmonic_mean": 1.8}, "hole": {"density_of_states": 2.5, "harmonic_mean": 1.7}}}, "notes_on_the_results": {"notes_with_values_in_HSE06_unless_they_name_another_method": ["This F_O–v_O(+2) lies 0.03 eV above the lowest that was found at that charge, which lies on site 1 of O's 4 kinds (1 Hf and 2 Zr at a mean 2.11 Å in the crystal) and site 2 of O's 4 kinds (2 Hf and 1 Zr at a mean 2.11 Å in the crystal). The level between the two charges' lowest states, which needs a change of site, is at 3.68 eV from the valence band's edge.", "In the search for starts this pair at +2 lay above its separated parts at every Fermi level, so there it isn't bound, and would last only while they can't move.", "When the lowest F_O–v_O(+2) was given an electron, it relaxed to a state 0.33 eV above the lowest F_O–v_O(+1), which lies on site 2 of O's 4 kinds (2 Hf and 1 Zr at a mean 2.11 Å in the crystal) and site 4 of O's 4 kinds (2 Hf and 2 Zr at a mean 2.19 Å in the crystal)."]}, "run_times": ["HSE06 relaxation and search for lower electronic states in our DFT code, 4 runs (143 atoms): 28 to 45 s each on one H100.", "HSE06 in our DFT code: both charges' relaxations, the points of both curves, and the searches for lower electronic states (143 atoms): 227 s on one H100.", "HSE06 relaxation of the perfect supercell, and band edges in the primitive cell, in our DFT code (144 atoms): 24 s on one H200.", "HSE06 electron–phonon couplings with the band edges in our DFT code (143 atoms): 135 s on one H100.", "DD-r²SCAN in our DFT code: both charges' relaxations, the points of both curves, and the searches for lower electronic states (143 atoms): 313 s on one H100.", "DD-r²SCAN relaxation of the perfect supercell, and band edges in the primitive cell, in our DFT code (144 atoms): 31 s on one H200.", "HISS in our DFT code: both charges' relaxations, the points of both curves, and the searches for lower electronic states (143 atoms): 316 s on one H100.", "HISS relaxation of the perfect supercell, and band edges in the primitive cell, in our DFT code (144 atoms): 34 s on one H200.", "r²SCAN in our DFT code: both charges' relaxations, the points of both curves, and the searches for lower electronic states (143 atoms): 1,306 s on 32 vCPUs (AMD EPYC 9755).", "r²SCAN relaxation of the perfect supercell, and band edges in the primitive cell, in our DFT code (144 atoms): 30 s on 32 vCPUs (AMD EPYC)."]}